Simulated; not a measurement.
{"material": "amorphous SiO₂/largely crystalline HfO₂ with an oxide layer of 50% Ga and 50% Sn", "family": "dipole layers between amorphous silica and largely crystalline hafnia", "design": {"dopant": "Sn", "codopant": "Ga", "share": 50}, "added_cations_1e14_per_cm2": {"Ga": 3.63, "Sn": 3.63}, "method": "Learned potentials made this structure. NEP89 quenched the two films, and PET-MAD relaxed them, and then, with every mass set to 25 u, melted the middle of the stack at 5000 K, held it at 3200 K for 4.5 ps, cooled it to 1400 K in 9 ps and then to 100 K, and relaxed it. r²SCAN at 500 eV (PAW, Γ point, dipole correction) then relaxed it for up to 12 steps, towards 0.12 eV/Å. Atoms tagged 0 stayed where the potentials put them, and those tagged 2 moved as one body. The undoped stacks' and crystalline oxides' values were calculated beforehand in the DFT code, with the same PAW files. A threshold shift is the vacuum step of a blank, which is the same stack with a layer of HfO₂, less this stack's.", "check_against_measurements": "This method missed its check: for six elements, differences between mean shifts were 0.32 V off, where 0.25 was allowed and predicting no change gives 0.44. That supports a large change's direction, and not its size. The other quantities are unchecked. No measured shift was compared for Ga. No measured shift was compared for Sn.", "limits": "There is no silicon channel, gate metal or fixed charge, and the layer was put at the interface by hand. The potentials have no explicit long-range electrostatics. PET-MAD's energies favour large dipoles more than r²SCAN's do, so it probably exaggerates differences between layers. The slab's free faces can set its gap. The melt's height is fixed by an assumed volume for each oxide, which the added thickness mostly repeats.", "note": "This is one small glass. Its step scatters from glass to glass by 0.6 to 1.2 V, depending on the layer, so only the mean of many is a prediction. A state's shares are as the DFT code divides it among the atoms, and another division would give other shares.", "zero_of_the_shifts": "The blank only adds HfO₂ to HfO₂, which should shift nothing, yet its vacuum step lies 0.26 ± 0.05 V from that of the stack with no layer, for an unknown cause. So the zero of these shifts is unsure by about that much, and those from the blank were mostly more negative than the measured ones.", "threshold_shift_of_all_cells_V": {"mean": 0.035, "standard_error": 0.071, "cells": 122, "mean_from_the_stack_with_no_layer": 0.296}, "r2SCAN": {"vacuum_step_hafnia_less_silica_eV": -1.273, "slab_gap_eV": 2.688, "highest_filled_state_shares": {"O": 0.95, "Si": 0.0, "Hf": 0.05, "Sn": 0.0, "Ga": 0.0}, "lowest_empty_state_shares": {"O": 0.59, "Si": 0.05, "Hf": 0.02, "Sn": 0.32, "Ga": 0.02}, "threshold_shift_V": 0.298, "largest_force_left_eV_per_angstrom": 0.061, "dopants": {"Ga": {"effective_coordination_number": 4.49, "oxygen_bond_angstrom": 1.899, "share_of_its_oxygens_on_Si": 0.4, "share_of_its_oxygens_on_Hf": 0.53}, "Sn": {"effective_coordination_number": 4.46, "oxygen_bond_angstrom": 1.986, "share_of_its_oxygens_on_Si": 0.59, "share_of_its_oxygens_on_Hf": 0.29}}, "Si_O_Si_bridges": 40, "oxygens_on_one_Si": 16, "O_O_bonds": 0}, "structure_from_the_learned_potentials": {"cell_angstrom": [10.5, 10.5, 29.0], "elements": "O O O O O O Si O Si Si Si O O O O O Si Si Si O O O O O O Si Si Si O O O Si O O O O Si O O O O Si O O O O Si Si O O Si Si O O Si O O O O O Si Si Si Si O O O Si O O O Si O O Hf O O Hf O Hf O O O Hf O Hf O O O O Hf O Hf Hf Hf Hf O O O O O O Hf O O O Hf O Hf O O O O Hf O O Hf Hf O O O Hf O O Hf O Hf O O O Hf Hf O O O Hf Hf O O O O Hf O O Sn O O O O Sn O Ga O O O Sn O Ga O O O O O Ga Ga Sn", "tags": "1011100110110100010100100110001000010111100100001000111100111110010101012111221222212211122121112112112221111211222212122112211221112212211122211111111111111111111111", "positions_angstrom": [[7.809, 2.369, 10.092], [5.072, 6.774, 6.509], [5.444, 6.303, 10.056], [8.023, 4.633, 11.736], [1.075, 8.168, 11.931], [7.881, 7.636, 6.172], [1.552, 8.604, 6.514], [4.74, 8.803, 10.098], [4.373, 5.134, 9.778], [4.148, 9.952, 6.347], [9.014, 9.771, 13.599], [3.228, 5.232, 10.978], [2.979, 3.093, 6.416], [5.718, 5.039, 12.976], [3.766, 5.393, 8.239], [9.77, 1.144, 8.604], [4.413, 2.364, 6.648], [4.413, 9.983, 11.165], [8.202, 1.289, 9.007], [5.191, 3.772, 10.174], [1.189, 4.68, 7.998], [5.832, 3.13, 6.34], [1.818, 8.992, 14.352], [2.469, 7.542, 7.379], [9.342, 5.638, 5.451], [0.54, 8.241, 10.404], [2.312, 8.434, 12.904], [9.357, 4.074, 5.897], [6.7, 7.83, 8.363], [0.802, 9.751, 7.378], [1.069, 6.902, 9.666], [0.252, 5.694, 8.859], [4.373, 0.968, 5.799], [9.897, 6.681, 7.858], [2.63, 5.498, 5.916], [7.034, 8.164, 10.969], [3.447, 0.871, 8.801], [10.304, 3.214, 12.116], [0.886, 9.75, 9.884], [8.065, 6.03, 14.242], [10.431, 0.821, 16.655], [7.42, 2.819, 6.62], [1.883, 1.278, 8.618], [5.571, 6.636, 14.979], [0.444, 3.66, 5.809], [4.423, 2.023, 8.236], [1.805, 4.212, 6.541], [0.62, 0.262, 8.617], [5.678, 0.088, 11.926], [3.784, 10.035, 7.939], [9.432, 7.019, 6.318], [6.34, 7.835, 6.786], [3.275, 9.458, 12.176], [10.03, 4.852, 10.032], [5.969, 7.792, 9.824], [3.104, 4.388, 14.444], [8.34, 2.939, 5.211], [7.462, 1.465, 7.553], [4.226, 6.56, 18.259], [3.744, 0.702, 10.356], [6.54, 5.508, 14.37], [9.566, 6.603, 13.895], [5.075, 8.126, 15.333], [3.541, 6.37, 6.964], [8.438, 3.956, 7.295], [7.835, 10.287, 9.576], [2.795, 9.296, 5.642], [9.627, 4.6, 11.592], [5.598, 9.187, 6.222], [9.433, 8.226, 10.379], [0.24, 7.899, 5.775], [8.223, 9.227, 10.731], [7.739, 3.147, 21.77], [3.73, 8.38, 20.126], [2.5, 6.522, 19.579], [7.731, 10.181, 14.551], [7.738, 10.148, 21.771], [3.9, 1.393, 22.268], [0.192, 6.354, 15.051], [1.235, 6.642, 23.363], [7.783, 1.395, 23.728], [10.267, 6.644, 21.969], [10.266, 3.144, 21.971], [7.745, 3.263, 19.56], [2.53, 4.893, 23.739], [1.235, 3.142, 23.363], [3.838, 4.922, 20.158], [3.67, 7.989, 16.161], [0.72, 3.671, 16.761], [7.782, 4.895, 23.726], [6.49, 3.142, 23.357], [0.534, 0.065, 19.167], [9.152, 4.894, 22.255], [4.32, 1.399, 18.14], [4.894, 4.645, 18.575], [7.506, 10.071, 19.632], [0.089, 1.393, 23.784], [8.923, 4.932, 20.162], [9.121, 2.884, 14.871], [5.343, 1.392, 23.789], [6.676, 2.217, 13.072], [0.845, 8.919, 16.655], [1.236, 10.142, 23.364], [0.088, 4.894, 23.785], [2.489, 6.646, 21.782], [6.76, 5.242, 18.908], [7.952, 6.705, 19.633], [8.361, 9.708, 17.816], [2.416, 3.207, 15.882], [10.265, 10.142, 21.972], [1.275, 8.145, 19.436], [3.542, 1.244, 19.924], [5.013, 10.143, 21.976], [6.489, 6.642, 23.357], [2.53, 1.396, 23.74], [5.342, 8.392, 23.788], [1.335, 0.21, 15.53], [9.153, 1.393, 22.256], [3.837, 3.393, 17.383], [2.488, 3.147, 21.78], [7.74, 6.647, 21.77], [4.824, 8.483, 18.285], [2.845, 1.273, 16.463], [2.53, 8.395, 23.737], [3.902, 8.392, 22.266], [8.95, 8.57, 20.112], [10.227, 8.979, 18.332], [5.342, 4.893, 23.788], [7.782, 8.394, 23.725], [6.472, 8.18, 19.446], [2.295, 9.996, 19.746], [0.017, 5.098, 18.168], [0.088, 8.392, 23.785], [5.014, 3.143, 21.976], [6.454, 4.293, 15.442], [6.49, 10.142, 23.358], [9.153, 8.393, 22.255], [3.448, 9.949, 18.074], [8.37, 1.386, 19.992], [5.927, 0.09, 18.377], [5.014, 6.642, 21.974], [3.9, 4.892, 22.267], [2.488, 10.149, 21.781], [5.726, 1.013, 15.357], [1.763, 7.358, 15.803], [8.545, 10.056, 12.084], [5.059, 9.055, 14.072], [9.084, 3.546, 18.07], [2.945, 7.021, 13.455], [6.672, 3.302, 11.385], [7.753, 1.688, 16.751], [9.59, 2.403, 16.702], [9.395, 6.826, 18.196], [1.677, 6.198, 17.45], [5.838, 2.793, 18.951], [3.727, 5.317, 12.87], [1.446, 2.042, 14.484], [10.324, 2.236, 13.612], [1.123, 5.112, 19.71], [9.39, 8.221, 13.793], [10.247, 0.307, 13.879], [6.032, 8.748, 16.53], [10.089, 5.859, 12.549], [7.099, 10.411, 16.534], [5.98, 0.091, 13.699], [7.107, 2.504, 15.016]]}, "structure_after_r2SCAN": {"cell_angstrom": [10.5, 10.5, 29.0], "elements": "O O O O O O Si O Si Si Si O O O O O Si Si Si O O O O O O Si Si Si O O O Si O O O O Si O O O O Si O O O O Si Si O O Si Si O O Si O O O O O Si Si Si Si O O O Si O O O Si O O Hf O O Hf O Hf O O O Hf O Hf O O O O Hf O Hf Hf Hf Hf O O O O O O Hf O O O Hf O Hf O O O O Hf O O Hf Hf O O O Hf O O Hf O Hf O O O Hf Hf O O O Hf Hf O O O O Hf O O Sn O O O O Sn O Ga O O O Sn O Ga O O O O O Ga Ga Sn", "tags": "1011100110110100010100100110001000010111100100001000111100111110010101012111221222212211122121112112112221111211222212122112211221112212211122211111111111111111111111", "positions_angstrom": [[7.83, 2.386, 10.077], [5.072, 6.774, 6.509], [5.445, 6.303, 10.065], [7.964, 4.695, 11.674], [1.073, 8.187, 11.905], [7.881, 7.636, 6.172], [1.552, 8.604, 6.514], [4.736, 8.798, 10.084], [4.366, 5.144, 9.767], [4.148, 9.952, 6.347], [8.999, 9.835, 13.532], [3.213, 5.243, 10.946], [2.979, 3.093, 6.416], [5.696, 5.132, 12.947], [3.766, 5.393, 8.239], [9.77, 1.144, 8.604], [4.413, 2.364, 6.648], [4.429, 10.0, 11.133], [8.202, 1.289, 9.007], [5.176, 3.772, 10.128], [1.189, 4.68, 7.998], [5.832, 3.13, 6.34], [1.798, 9.079, 14.286], [2.469, 7.542, 7.379], [9.342, 5.638, 5.451], [0.53, 8.242, 10.386], [2.31, 8.502, 12.858], [9.357, 4.074, 5.897], [6.7, 7.83, 8.363], [0.802, 9.751, 7.378], [1.07, 6.899, 9.66], [0.252, 5.694, 8.859], [4.373, 0.968, 5.799], [9.897, 6.681, 7.858], [2.63, 5.498, 5.916], [7.034, 8.172, 10.966], [3.447, 0.871, 8.801], [10.222, 3.244, 12.039], [0.887, 9.75, 9.875], [8.034, 6.095, 14.209], [10.371, 0.932, 16.541], [7.42, 2.819, 6.62], [1.883, 1.278, 8.618], [5.54, 6.679, 15.001], [0.444, 3.66, 5.809], [4.423, 2.023, 8.236], [1.805, 4.212, 6.541], [0.62, 0.262, 8.617], [5.714, 0.114, 11.847], [3.784, 10.035, 7.939], [9.432, 7.019, 6.318], [6.34, 7.835, 6.786], [3.273, 9.531, 12.145], [9.979, 4.872, 9.994], [5.97, 7.789, 9.825], [3.044, 4.49, 14.37], [8.34, 2.939, 5.211], [7.462, 1.465, 7.553], [4.131, 6.716, 18.143], [3.748, 0.723, 10.348], [6.508, 5.581, 14.343], [9.527, 6.667, 13.834], [5.054, 8.194, 15.256], [3.541, 6.37, 6.964], [8.438, 3.956, 7.295], [7.814, 10.284, 9.537], [2.795, 9.296, 5.642], [9.57, 4.643, 11.549], [5.598, 9.187, 6.222], [9.424, 8.232, 10.347], [0.24, 7.899, 5.775], [8.215, 9.236, 10.695], [7.621, 3.316, 21.637], [3.633, 8.546, 20.0], [2.396, 6.66, 19.457], [7.724, 10.269, 14.473], [7.621, 10.317, 21.638], [3.782, 1.562, 22.134], [0.169, 6.443, 14.972], [1.117, 6.812, 23.23], [7.665, 1.564, 23.595], [10.149, 6.814, 21.836], [10.148, 3.313, 21.838], [7.641, 3.421, 19.435], [2.412, 5.062, 23.606], [1.118, 3.312, 23.23], [3.741, 5.077, 20.025], [3.627, 8.117, 16.049], [0.628, 3.781, 16.671], [7.664, 5.064, 23.593], [6.372, 3.311, 23.224], [0.441, 0.211, 19.038], [9.035, 5.063, 22.122], [4.238, 1.555, 18.028], [4.805, 4.805, 18.446], [7.415, 10.228, 19.516], [-0.029, 1.562, 23.65], [8.823, 5.094, 20.022], [9.062, 2.936, 14.768], [5.225, 1.561, 23.656], [6.62, 2.269, 13.004], [0.776, 9.021, 16.549], [1.118, 10.311, 23.23], [-0.03, 5.063, 23.652], [2.371, 6.815, 21.648], [6.669, 5.405, 18.762], [7.855, 6.861, 19.498], [8.281, 9.835, 17.711], [2.329, 3.331, 15.797], [10.147, 10.312, 21.839], [1.187, 8.297, 19.318], [3.442, 1.401, 19.799], [4.896, 10.312, 21.843], [6.371, 6.811, 23.223], [2.412, 1.565, 23.607], [5.224, 8.561, 23.655], [1.293, 0.316, 15.451], [9.035, 1.562, 22.122], [3.753, 3.542, 17.271], [2.37, 3.316, 21.647], [7.622, 6.816, 21.637], [4.733, 8.636, 18.187], [2.788, 1.412, 16.356], [2.412, 8.564, 23.604], [3.784, 8.562, 22.133], [8.858, 8.726, 19.985], [10.141, 9.113, 18.22], [5.224, 5.062, 23.655], [7.664, 8.563, 23.592], [6.381, 8.34, 19.34], [2.201, 10.156, 19.616], [-0.091, 5.233, 18.061], [-0.03, 8.561, 23.652], [4.896, 3.312, 21.843], [6.429, 4.351, 15.393], [6.372, 10.311, 23.224], [9.035, 8.562, 22.122], [3.357, 10.098, 17.945], [8.271, 1.549, 19.861], [5.842, 0.24, 18.262], [4.896, 6.811, 21.841], [3.782, 5.062, 22.134], [2.37, 10.318, 21.648], [5.68, 1.069, 15.25], [1.72, 7.47, 15.724], [8.552, 10.111, 12.01], [5.133, 9.048, 13.942], [8.979, 3.689, 17.944], [2.981, 7.112, 13.403], [6.66, 3.325, 11.325], [7.687, 1.789, 16.673], [9.525, 2.512, 16.622], [9.308, 6.972, 18.066], [1.609, 6.312, 17.35], [5.741, 2.951, 18.846], [3.719, 5.398, 12.825], [1.408, 2.141, 14.387], [10.286, 2.283, 13.535], [1.006, 5.272, 19.605], [9.349, 8.282, 13.719], [10.237, 0.362, 13.797], [5.984, 8.856, 16.448], [10.035, 5.901, 12.495], [7.024, 10.516, 16.452], [5.986, 0.131, 13.621], [7.058, 2.569, 14.937]]}, "run_times": ["melt and quench of 2 cells with the learned potential PET-MAD, 64 runs (166 atoms): 2,485 to 5,979 s each on 4 vCPUs (AMD EPYC, Intel Xeon).", "r²SCAN relaxation, 128 runs (166 atoms): 150 to 1,558 s each on 16 vCPUs (AMD EPYC, Intel Xeon).", "HSE06 single point, 4 runs (166 atoms): 434 to 637 s each on 16 vCPUs (AMD EPYC)."]}